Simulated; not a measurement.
{"material": "RhZn13", "space_group": "C2/m (12)", "method": "Plane-wave PAW DFT in our DFT code, on a perfect, fully ordered crystal, which may really be disordered, or stable only at another pressure or temperature. The main method, r²SCAN, relaxed it at 0 K within its space group, and searched its primitive cell for a lower electronic or magnetic state. Its Fermi surface is in r²SCAN, PBEsol, LAK (the meta-GGA of Lebeda, Aschebrock and Kümmel), HSE06 and r²SCAN with spin–orbit coupling, all from that structure and any moments, with no further search. Spin–orbit coupling is left out unless it's named. The interpolated bands were cut into sheets at a row of energies, for a thermal mean at 295 K, and Chambers's formula was summed over the electrons' semiclassical orbits on them, without magnetic breakdown. Except in any section on phonons, the scattering isn't calculated. Every state is assumed to have either the same mean free path λ or the same relaxation time, whose size then cancels from the weak-field Hall coefficient. In r²SCAN, PBEsol, LAK, HSE06 and r²SCAN with spin–orbit coupling the sheets are the program's coarser ones, since the run with the usual ones failed. The Hall tensors for assumed scattering in r²SCAN, PBEsol, LAK, HSE06 and r²SCAN with spin–orbit coupling, at 295 K, and any bands' parts of them, come instead from further runs, in which our own code summed the weak-field limit of Chambers's formula over the sheets' triangles, with no orbits. Those sheets were cut at the usual accuracy, though in r²SCAN, PBEsol, LAK, HSE06 and r²SCAN with spin–orbit coupling without the program's optional refinement.", "definitions": "The Hall tensor R is that of E = (R B) × J, and is negative for electrons. Its mean is a third of its trace. The Hall density is 1/|eR|, from that mean, and counts the carriers only for a single round pocket. ρλ is the resistivity times an equal path, and its mean is that of the mean conductivity. The Hall mobility is the size of the mean R over the mean resistivity, so in an anisotropic metal it mixes directions. It's left out where the anisotropy is extreme, or puts it above the mobility for every choice of axes. The ballistic conductance is per area of the named plane. x lies along a, y in the plane of a and b, and z at right angles to both.", "tests": "Our tests, as shares of a Hall tensor's largest component (or of 0.5e-10 m³/C, if that is more), for assumed scattering: in the main method, finer meshes and sheets moved about 4,000 metals' tensors at 0 K by a median 0.3%, about one in 100 by over 10%, and the worst by 56%. Our own sum over the triangles stands in for the orbits where the usual sheets failed, where ρλ differs over tenfold between directions, or where the tensors at 0 and 295 K lie very far apart. In PBEsol, VASP with BoltzTraP2 repeated 131 cells of up to 8 atoms within a median 2.5% for equal paths and 5% for equal times, though a tenth were over about 20% off, and the worst 73%. The finer settings moved the mean transverse magnetoresistance at 100 T nm by a median 0.3% of itself and up to 20%, where it's over 0.001%. HSE06's k-mesh is twice as coarse as the others', and neither it nor the phonons' meshes were tested.", "lab_check": "Our Hall coefficients missed their lab check, which was fixed beforehand for equal paths. In 15 nonmagnetic compounds at room temperature, two of them silicides and none an aluminide, the main method's differed from the measured ones by a median 59%, with one sign wrong, and 5 of 14 elements' signs were wrong too. For equal times the compounds' differed by 57%, with no sign wrong. With the phonons' own scattering they differed by 39%, with no sign wrong, in the 14 that gave a value. Most of the measurements are of films or were read off figures, and three doubtful ones were left out. Other studies of three of our worst misses, which we looked for only afterwards, differ from those used by up to tenfold and lie nearer to ours, so these figures may overstate our errors up to twofold.", "doubts": ["Some of these results are doubtful; see the notes after them."], "with_the_phonons'_scattering": "Its phonons weren't calculated, so its stability is unchecked too.", "Hall_coefficient_at_295_K_for_assumed_scattering_1e-10_m3_C": {"r²SCAN": {"equal_mean_free_paths": {"xx": 0.375, "xz": -1.86, "yy": -0.566, "zx": -1.95, "zz": 3.24, "mean": 1.02}, "equal_relaxation_times": {"xx": 1.72, "xz": -1.83, "yy": 0.726, "zx": -2.03, "zz": 2.57, "mean": 1.67}}, "PBEsol": {"equal_mean_free_paths": {"xx": 0.596, "xz": -1.67, "yy": -0.47, "zx": -1.79, "zz": 3.25, "mean": 1.13}, "equal_relaxation_times": {"xx": 1.77, "xz": -1.66, "yy": 0.746, "zx": -1.87, "zz": 2.39, "mean": 1.64}}, "LAK": {"equal_mean_free_paths": {"xx": 0.292, "xz": -2.32, "yy": -0.617, "zx": -2.49, "zz": 3.3, "mean": 0.991}, "equal_relaxation_times": {"xx": 1.86, "xz": -2.04, "yy": 0.946, "zx": -2.25, "zz": 2.94, "mean": 1.92}}, "HSE06": {"equal_mean_free_paths": {"xx": 0.315, "xz": -2.19, "yy": -0.707, "zx": -2.35, "zz": 3.21, "mean": 0.94}, "equal_relaxation_times": {"xx": 1.74, "xz": -1.94, "yy": 0.785, "zx": -2.15, "zz": 2.64, "mean": 1.72}}, "r²SCAN with spin–orbit coupling": {"equal_mean_free_paths": {"xx": 0.393, "xz": -1.89, "yy": -0.549, "zx": -1.97, "zz": 3.24, "mean": 1.03}, "equal_relaxation_times": {"xx": 1.77, "xz": -1.82, "yy": 0.793, "zx": -2.0, "zz": 2.65, "mean": 1.74}}}, "its_mean_for_equal_paths": {"sign": "All 5 methods with a value have it positive, though they share that assumption.", "range_across_methods_1e-10_m3_C": 0.19, "as_percent_of_their_mean_size": 19.0}, "from_that_mean": {"r²SCAN": {"sign": "as of holes", "Hall_density_1e22_per_cm3": 6.14, "Hall_density_per_atom": 0.875, "Hall_mobility_for_each_nm_of_path_cm2_V_s": 0.655}, "PBEsol": {"sign": "as of holes", "Hall_density_1e22_per_cm3": 5.54, "Hall_density_per_atom": 0.789, "Hall_mobility_for_each_nm_of_path_cm2_V_s": 0.747}, "LAK": {"sign": "as of holes", "Hall_density_1e22_per_cm3": 6.3, "Hall_density_per_atom": 0.897, "Hall_mobility_for_each_nm_of_path_cm2_V_s": 0.611}, "HSE06": {"sign": "as of holes", "Hall_density_1e22_per_cm3": 6.64, "Hall_density_per_atom": 0.946, "Hall_mobility_for_each_nm_of_path_cm2_V_s": 0.587}, "r²SCAN with spin–orbit coupling": {"sign": "as of holes", "Hall_density_1e22_per_cm3": 6.07, "Hall_density_per_atom": 0.866, "Hall_mobility_for_each_nm_of_path_cm2_V_s": 0.658}}, "by_band_in_r²SCAN_for_equal_paths": {"about": "The bands near the Fermi level, upwards in energy, but for those with next to no part. Two that a screw axis sticks together on a face of the zone count as one.", "bands": [{"percent_of_the_conductivity": 7.4, "part_of_the_mean_Hall_coefficient_1e-10_m3_C": 0.821}, {"percent_of_the_conductivity": 18.6, "part_of_the_mean_Hall_coefficient_1e-10_m3_C": 1.31}, {"percent_of_the_conductivity": 47.1, "part_of_the_mean_Hall_coefficient_1e-10_m3_C": 2.08}, {"percent_of_the_conductivity": 26.8, "part_of_the_mean_Hall_coefficient_1e-10_m3_C": -3.2}]}, "magnetoresistance": {"about": "The rise of the resistivity in a field, in % and to no finer than 0.001, for equal paths. It depends only on the field times the path. A mean is over fields and currents along x, y and z. These values have no lab check.", "transverse_mean": {"r²SCAN": {"100 T nm": 2.8, "1000 T nm": 52.0}, "PBEsol": {"100 T nm": 2.9, "1000 T nm": 53.0}, "LAK": {"100 T nm": 2.7, "1000 T nm": 52.0}, "HSE06": {"100 T nm": 2.9, "1000 T nm": 53.0}, "r²SCAN with spin–orbit coupling": {"100 T nm": 2.7, "1000 T nm": 52.0}}, "longitudinal_mean": {"r²SCAN": {"100 T nm": 1.3, "1000 T nm": 23.0}, "PBEsol": {"100 T nm": 1.3, "1000 T nm": 25.0}, "LAK": {"100 T nm": 1.3, "1000 T nm": 21.0}, "HSE06": {"100 T nm": 1.3, "1000 T nm": 23.0}, "r²SCAN with spin–orbit coupling": {"100 T nm": 1.2, "1000 T nm": 23.0}}, "in_r²SCAN_at_100_T_nm": {"field along x": {"current along x": 1.3, "current along y": 3.3, "current along z": 3.4}, "field along y": {"current along x": 2.3, "current along y": 1.3, "current along z": 3.8}, "field along z": {"current along x": 1.5, "current along y": 2.4, "current along z": 1.2}}}, "Fermi_surface": {"r²SCAN": {"rho_lambda_1e-16_ohm_m2": {"xx": 16.6, "xz": 1.14, "yy": 16.3, "zx": 1.14, "zz": 14.1, "mean": 15.5}, "mean_speed_1e5_m_s": 10.3, "ballistic_conductance_1e15_S_m2": {"(001)": 0.519, "(100)": 0.438, "(010)": 0.44, "(110)": 0.457, "(101)": 0.485, "(011)": 0.507, "(111)": 0.495}}, "PBEsol": {"rho_lambda_1e-16_ohm_m2": {"xx": 16.2, "xz": 0.989, "yy": 15.9, "zx": 0.989, "zz": 13.6, "mean": 15.1}, "mean_speed_1e5_m_s": 9.71, "ballistic_conductance_1e15_S_m2": {"(001)": 0.534, "(100)": 0.451, "(010)": 0.454, "(110)": 0.469, "(101)": 0.5, "(011)": 0.522, "(111)": 0.511}}, "LAK": {"rho_lambda_1e-16_ohm_m2": {"xx": 17.3, "xz": 1.16, "yy": 17.2, "zx": 1.16, "zz": 14.7, "mean": 16.2}, "mean_speed_1e5_m_s": 10.4, "ballistic_conductance_1e15_S_m2": {"(001)": 0.497, "(100)": 0.419, "(010)": 0.419, "(110)": 0.437, "(101)": 0.466, "(011)": 0.485, "(111)": 0.474}}, "HSE06": {"rho_lambda_1e-16_ohm_m2": {"xx": 17.2, "xz": 1.22, "yy": 16.9, "zx": 1.22, "zz": 14.5, "mean": 16.0}, "mean_speed_1e5_m_s": 11.5, "ballistic_conductance_1e15_S_m2": {"(001)": 0.504, "(100)": 0.423, "(010)": 0.425, "(110)": 0.442, "(101)": 0.47, "(011)": 0.493, "(111)": 0.48}}, "r²SCAN with spin–orbit coupling": {"rho_lambda_1e-16_ohm_m2": {"xx": 16.6, "xz": 1.14, "yy": 16.4, "zx": 1.14, "zz": 14.2, "mean": 15.6}, "mean_speed_1e5_m_s": 10.2, "ballistic_conductance_1e15_S_m2": {"(001)": 0.515, "(100)": 0.436, "(010)": 0.438, "(110)": 0.455, "(101)": 0.482, "(011)": 0.504, "(111)": 0.492}}}, "at_0_K": {"Hall_coefficient_1e-10_m3_C": {"r²SCAN": {"equal_mean_free_paths": {"xx": 0.196, "xz": -1.8, "yy": -0.628, "zx": -1.82, "zz": 3.27, "mean": 0.946}, "equal_relaxation_times": {"xx": 1.67, "xz": -1.84, "yy": 0.697, "zx": -2.03, "zz": 2.56, "mean": 1.64}}}, "largest_change_of_a_component_with_finer_meshes_and_sheets_in_r²SCAN": {"equal_mean_free_paths": {"1e-10_m3_C": 0.002, "percent_of_the_largest_component": 0.1}, "equal_relaxation_times": {"1e-10_m3_C": 0.005, "percent_of_the_largest_component": 0.2}}}, "copper_calculated_likewise": {"Hall_coefficient_at_295_K_1e-10_m3_C": {"with_the_phonons'_scattering": {"r²SCAN": -0.399, "PBEsol": -0.389, "RPBE": -0.477}, "equal_mean_free_paths": {"r²SCAN": -0.357, "PBEsol": -0.358, "LAK": -0.35, "HSE06": -0.375}, "equal_relaxation_times": {"r²SCAN": -0.452, "PBEsol": -0.453, "LAK": -0.444, "HSE06": -0.472}}, "transverse_magnetoresistance_at_100_T_nm_percent": {"r²SCAN": 0.027, "PBEsol": 0.027, "LAK": 0.027, "HSE06": 0.028}}, "structure_in_r²SCAN": {"conventional_cell": {"lengths_A": [10.7621, 7.4228, 5.0906], "angles_deg": [90.0, 101.09, 90.0]}, "primitive_vectors_A": [[5.381, -3.7114, 0.0], [5.381, 3.7114, 0.0], [-0.979, 0.0, 4.9955]], "fractional_sites": [["Rh", 0.0, 0.0, 0.0], ["Zn", 0.0, 0.0, 0.5], ["Zn", 0.2228, 0.2228, 0.8635], ["Zn", 0.7772, 0.7772, 0.1365], ["Zn", 0.388, 0.388, 0.5694], ["Zn", 0.612, 0.612, 0.4306], ["Zn", 0.7756, 0.3845, 0.8243], ["Zn", 0.6155, 0.2244, 0.1757], ["Zn", 0.2244, 0.6155, 0.1757], ["Zn", 0.3845, 0.7756, 0.8243], ["Zn", 0.9985, 0.3615, 0.302], ["Zn", 0.6385, 0.0015, 0.698], ["Zn", 0.0015, 0.6385, 0.698], ["Zn", 0.3615, 0.9985, 0.302]]}, "notes_on_the_results": {"doubts": ["For a field along at least one axis, the Hall coefficient's sign depends on the scattering.", "In r²SCAN its bands' parts of the mean Hall coefficient for equal paths nearly cancel, so unequal scattering could change even its sign."]}, "run_times": ["r²SCAN relaxation of the crystal, with a search for lower electronic states, in our DFT code (14 atoms): 598 s on 32 vCPUs (AMD EPYC 9755).", "r²SCAN Fermi sheets at 295 K, with their orbits in a magnetic field, in our DFT code, in which at least one calculation stopped for want of memory: 301 s on 16 vCPUs (AMD EPYC 9R45).", "r²SCAN Fermi sheets at 295 K, with their orbits in a magnetic field, in our DFT code (14 atoms): 123 s on 16 vCPUs (Intel Xeon).", "r²SCAN Fermi sheets at 0 K, with their orbits in a magnetic field, in our DFT code, 2 runs (14 atoms): 214 to 288 s each on 16 vCPUs (AMD EPYC 9755, Intel Xeon).", "PBEsol Fermi sheets at 295 K, with their orbits in a magnetic field, in our DFT code, in which at least one calculation stopped for want of memory: 533 s on 16 vCPUs (Intel Xeon).", "PBEsol Fermi sheets at 295 K, with their orbits in a magnetic field, in our DFT code (14 atoms): 84 s on 16 vCPUs (AMD EPYC).", "LAK Fermi sheets at 295 K, with their orbits in a magnetic field, in our DFT code, in which at least one calculation stopped for want of memory: 264 s on 16 vCPUs (AMD EPYC 9R45).", "LAK Fermi sheets at 295 K, with their orbits in a magnetic field, in our DFT code (14 atoms): 166 s on 16 vCPUs (AMD EPYC 9755).", "HSE06 Fermi sheets at 295 K, with their orbits in a magnetic field, in our DFT code, in which at least one calculation stopped for want of memory: 710 s on 16 vCPUs (Intel Xeon).", "HSE06 Fermi sheets at 295 K, with their orbits in a magnetic field, in our DFT code (14 atoms): 169 s on 16 vCPUs (Intel Xeon).", "r²SCAN with spin–orbit coupling Fermi sheets at 295 K, with their orbits in a magnetic field, in our DFT code, in which at least one calculation stopped for want of memory: 4,094 s on 16 vCPUs (Intel Xeon).", "r²SCAN with spin–orbit coupling Fermi sheets at 295 K, with their orbits in a magnetic field, in our DFT code (14 atoms): 288 s on 16 vCPUs (Intel Xeon).", "r²SCAN Fermi sheets at 295 K, for the sum over their triangles, in our DFT code (14 atoms): 88 s on 16 vCPUs (AMD EPYC).", "PBEsol Fermi sheets at 295 K, for the sum over their triangles, in our DFT code (14 atoms): 99 s on 16 vCPUs (Intel Xeon).", "LAK Fermi sheets at 295 K, for the sum over their triangles, in our DFT code (14 atoms): 131 s on 16 vCPUs (AMD EPYC).", "HSE06 Fermi sheets at 295 K, for the sum over their triangles, in our DFT code (14 atoms): 198 s on 16 vCPUs (AMD EPYC).", "r²SCAN with spin–orbit coupling Fermi sheets at 295 K, for the sum over their triangles, in our DFT code (14 atoms): 298 s on 16 vCPUs (AMD EPYC)."]}